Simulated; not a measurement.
{"film": "amorphous In–Ga–Zn oxide (In:Ga:Zn = 1:4:1)", "defect": "one added H", "method": "Plane-wave PAW DFT in VASP 6.6.1, with the potentials In_d, Ga_d_GW, Zn, O and H, at 450 eV, in a periodic amorphous cell of about 72 metal atoms, made self-consistent at the one k-point (¼, ¼, ¼). Each run begins with a rough one in PBEsol, which in a charged cell gives a BRMIX warning, as it starts from neutral atoms. Every run is a single point at a structure that r²SCAN relaxed in our DFT code, in a cell that a learned potential had quenched. A defect's structure is a minimum from a search about one site. It needn't be the lowest there, nor its charge the stable one. The cell has one defect for about 100 O, and a uniform background cancels any charge. Its O are matched to the perfect film's by the least movement, which also names any vacant site, and a distance from the defect is from the nearest of that site and its H. r²SCAN and LAK are meta-GGAs, and HSE06 is a screened hybrid. A shift is a core electron's binding energy, as XPS sees it, less its element's mean in the perfect cell. An initial-state shift has no hole, and is that of the depth of r²SCAN's 1s level, for the metals too. A shift with the hole comes from the cost in total energy of taking an electron from one atom's O 1s, In 3d, Ga 2p or Zn 2p shell and out of the cell, while the valence electrons relax, without spin, and the atoms and the other core electrons are held. That cost less the 1s level's depth is set against its mean over eight O, or two atoms of that metal, drawn at random from the perfect cell, and the difference is added to the initial-state shift. A defect's cell is aligned with the perfect one on the levels of the half of the atoms that lie furthest from the defect. The atoms described are any hydroxyl's O, the nearest metal to any H on metal and, where electrons are trapped, the nearby metal or pair of metals whose spheres gain most s electrons in r²SCAN. Beside an H, those must also match the metals that hold the electrons in our DFT code. If that leaves no O or no metal, the most changed one is added, which is that within 4 Å whose 1s level the defect moves most, up or down. In, Ga and Zn count as bonded to O within 2.65, 2.35 and 2.5 Å, and to H within 2.45, 2.2 and 2.25, and H to O within 1.3.", "film's_making": "The film is modelled by 8 cubic, periodic and stoichiometric cells of 174 atoms, with no surface and no hydrogen of their own. A learned potential cooled each from a melt, at 10 K/ps from 1,900 to 700 K, at no pressure. r²SCAN relaxed the cells to zero pressure, though a cube keeps a shear stress of about 1 GPa, and aged them: it put a vacancy (neutral, and +2) or a proton at each O, or a hydride beside each metal atom, relaxed, undid that and relaxed again, and kept any form that was over 0.04 eV lower with no O–O or metal–metal bond. A wider search can still find lower ones. A sputtered or ALD film isn't made so, and its structure may differ.", "known_errors": "An initial-state shift can have the wrong sign beside a defect: in our first 450 or so defects, r²SCAN's hole added 0.4 to 1.0 eV at a hydroxyl, and took 0.3 to 1.0 eV from a metal with trapped electrons, 0.2 ± 0.1 from a hydride's metal and 0.1 ± 0.2 from an O beside a vacancy. Beside a charged defect that was alone, with no free carriers, the shifts would be roughly 0.2 eV higher for each positive charge and lower for each negative one, which can be 100% of them, and that isn't added. The few drawn atoms leave the zero of the shifts with a hole unsure by about 0.04 eV, or 8% of a shift of 0.5 eV. In five defects' cells, a cutoff of 600 eV or four k-points moved r²SCAN's shifts by at most 0.01 eV, or 2% of their mean size. Between gases, such shifts were within about 5% of those of PySCF with all electrons, though each metal had only two or three gases. No larger cell was tried, and no second code has repeated a film.", "lab_check": "Against hydroxyls' measured O 1s shifts in eight crystalline hydroxides and oxyhydroxides, r²SCAN's were 14% (0.16 eV) off on average, mostly too small, which passes our bar of 25%. LAK's and HSE06's were 12% off. In amorphous InGaZnO₄, ZnGa₂O₄ and ZnAl₂O₄, seven separations of O 1s from a metal's line, less the same in that metal's own oxide, were 92% (0.23 eV) off in r²SCAN, which misses that bar, though the sources themselves scatter by 0.1 to 0.3 eV. The shifts of metal–metal bonds in GaSe and InSe had the right sign and were 33% too small, but are too few for a test. No shift at a vacancy or a hydride was checked.", "series": "XPS shifts: added H atoms in amorphous In–Ga–Zn oxide (In:Ga:Zn = 1:4:1)", "cell": {"name": "cell 1, site 108", "atoms_with_no_defect": "In12 Ga48 Zn12 O102", "side_Å": 12.91, "film's_density_g/cm³": 5.53}, "charge": "−1", "hydrogen_is": "a hydroxyl", "atoms_within_4_Å_of_the_defect_or_described_below,_by_their_numbers_in_this_cell,_xyz_in_Å": "H 174: 0.00 0.00 0.00; O 159: -0.81 -0.11 -0.55; O 139: 1.11 0.77 1.00; Ga 43: -0.40 1.44 1.90; Ga 38: -0.80 -1.75 -1.55; In 11: 2.17 1.05 -0.96; O 166: 0.54 -2.54 -0.31; Ga 24: -2.11 1.44 -0.79; O 122: -1.30 2.42 0.59; O 127: -1.36 0.03 2.52; In 5: -2.43 -1.19 1.10; Ga 21: 2.29 -0.03 2.22; O 143: 0.91 2.72 -1.75; O 108: -3.39 0.30 -0.11; O 128: 1.40 -1.52 2.75; O 157: -2.02 -2.77 -0.53; O 114: 0.29 -1.81 -2.99; O 98: -1.20 -2.57 2.07; O 106: -2.47 -0.87 -2.51; Ga 33: -0.36 -1.35 3.40; O 83: -1.78 2.04 -2.49; Ga 48: -0.49 -3.66 0.76; Ga 51: -0.10 2.16 -3.25; In 0: 1.86 -0.27 -3.43; O 72: 3.71 -0.55 1.15; In 6: 0.15 3.93 -0.08; Ga 14: 2.23 -3.22 -0.63", "about_this_form": ["Its H is bonded as at charge +1, and metals nearby trap the two further electrons. Except in Ga-rich films with no In, such forms nearly always lie over their site's form at +1 in HSE06, even with the Fermi level at the conduction edge.", "The film doesn't go back once this defect is undone, so its changes include a lasting rearrangement."], "atoms": [{"line": "O 1s of atom 159", "is": "a hydroxyl's O", "neighbours_(and_how_many_O_each_metal_has)": "Ga at 1.92 Å (5 O), Ga at 2.04 Å (5 O), In at 2.55 Å (6 O); H at 0.991 Å", "from_the_defect_Å": 0.99, "in_the_perfect_film": "Ga at 1.84 Å (4 O), Ga at 1.93 Å (5 O), In at 2.46 Å (5 O)", "moved_from_there_Å": 0.35, "initial-state_shift_in_r²SCAN_eV": 0.9, "of_which_the_change_from_the_perfect_film_eV": 1.06, "shift_with_the_hole_eV": {"r²SCAN": 1.37, "LAK": 1.5, "HSE06": 1.37}}, {"line": "In 3d of atom 11", "is": "a metal with a share of the trapped electrons", "neighbours": "O at 2.13, 2.24 and 2.24 Å; nearest metal In at 2.82 Å", "from_the_defect_Å": 2.6, "in_the_perfect_film": "O at 2.05, 2.06, 2.07, 2.21 and 2.46 Å; nearest metal Ga at 3.18 Å", "moved_from_there_Å": 0.71, "s_electrons_gained_in_r²SCAN": 0.22, "initial-state_shift_in_r²SCAN_eV": 0.45, "of_which_the_change_from_the_perfect_film_eV": 0.25, "shift_with_the_hole_eV": {"r²SCAN": -0.1, "LAK": -0.06, "HSE06": -0.13}}, {"line": "In 3d of atom 0", "is": "a metal with a share of the trapped electrons", "neighbours": "O at 2.09, 2.14, 2.24, 2.31 and 2.59 Å; nearest metal In at 2.82 Å", "from_the_defect_Å": 3.92, "in_the_perfect_film": "O at 2.10, 2.13, 2.17, 2.21, 2.21 and 2.34 Å; nearest metal Zn at 3.06 Å", "moved_from_there_Å": 0.31, "s_electrons_gained_in_r²SCAN": 0.07, "initial-state_shift_in_r²SCAN_eV": 0.03, "of_which_the_change_from_the_perfect_film_eV": 0.09, "shift_with_the_hole_eV": {"r²SCAN": -0.43, "LAK": -0.43, "HSE06": -0.49}}], "other_atoms_within_4_Å": {"columns": "the atom (and its neighbours), its distance from the defect in Å, its initial-state shift in r²SCAN, and the change in that from the perfect film, in eV", "rows": ["O 139 (InGa2) 1.68 0.17 -0.06", "Ga 43 (4 O) 2.42 0.12 0.10", "Ga 38 (5 O, was 4 O) 2.47 0.01 -0.12", "O 166 (Ga3, was In2Ga) 2.61 -0.34 -0.43", "Ga 24 (5 O) 2.67 0.52 0.42", "O 122 (InGa2Zn) 2.81 0.74 0.21", "O 127 (InGa2) 2.86 -0.01 0.22", "In 5 (6 O, was 5 O) 2.92 -0.19 0.07", "Ga 21 (4 O) 3.19 -0.17 -0.47", "O 143 (In2GaZn, was In2Ga) 3.36 0.09 -0.03", "O 108 (InGa2) 3.40 0.22 -0.04", "O 128 (Ga2Zn, was Ga3Zn) 3.44 -0.60 -0.92", "O 157 (In2Ga2) 3.47 -0.06 -0.25", "O 114 (In2Ga, was In2GaZn) 3.50 -0.34 -0.37", "O 98 (InGa2Zn, was InGa2) 3.51 -0.70 -0.16", "O 106 (Ga3) 3.63 0.01 -0.45", "Ga 33 (5 O) 3.68 -0.54 -0.29", "O 83 (InGa2) 3.68 0.26 0.26", "Ga 48 (5 O) 3.78 -0.35 -0.31", "Ga 51 (4 O) 3.90 -0.14 0.17", "O 72 (Ga3, was Ga3Zn) 3.92 0.08 -0.49", "In 6 (5 O) 3.93 0.08 0.07", "Ga 14 (4 O) 3.97 -0.70 -0.59"]}, "initial-state_shifts_in_r²SCAN_of_the_cell's_101_O_other_than_a_hydroxyl's": {"mean_change_from_the_perfect_film_of_the_13_within_4_Å_eV": -0.19, "greatest_eV": {"here": 1.35, "at_the_same_sites_in_the_perfect_film": 1.32}, "number_over_+0.8_eV": {"here": 1, "at_the_same_sites_in_the_perfect_film": 2}}, "rough_addition_to_the_shifts_beside_the_defect_if_it_were_alone,_with_no_background_or_free_carriers,_as_a_point_charge_in_the_film's_calculated_static_permittivity_eV": -0.22, "mean_seconds_for_one_hole_on_16_vCPUs,_with_the_last_two_starting_from_r²SCAN's_orbitals": {"the start in PBEsol": 267, "r²SCAN": 431, "LAK": 443, "HSE06": 2757}, "run_times": ["r²SCAN ground state, with core levels and field gradients, in VASP, 2 runs (174 to 175 atoms): 453 to 845 s each on 16 vCPUs (AMD EPYC, Intel Xeon).", "single points with a core hole in r²SCAN, then LAK, then HSE06, in VASP, 3 runs (175 atoms): 3,693 to 4,019 s each on 16 vCPUs (AMD EPYC, Intel Xeon).", "LAK ground state, with core levels and field gradients, in VASP (175 atoms): 1,254 s on 16 vCPUs (Intel Xeon).", "HSE06 ground state, with core levels and field gradients, in VASP (175 atoms): 2,921 s on 16 vCPUs (AMD EPYC)."]}